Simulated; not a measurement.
{"formula": "Mg14AlSb", "space_group": "Amm2", "property": "relaxed structure and formation energy", "method": {"name": "r²SCAN", "program": "dft", "known_error": "On alloys and other crystals with few anions or none in our tests, it missed measured formation enthalpies by 0.05 eV per atom and volumes by 1.5% on average. Its competing phases and elements may have used any of our builds. Put on one zero, their energies agreed within 0.13 meV per atom in nine of ten, but about one magnetic run in fifty ended in another state."}, "notes": ["A learned potential took the relaxation's first steps, and DFT finished it. No distortion of lower symmetry was looked for, except any that an order of spins or orbitals brings, so the crystal may be unstable against one.", "The values with spin–orbit coupling rest on a further run, with no atom moved. All the others leave it out.", "The hull is built from a list of measured and predicted phases of these elements, in the same method. Most of those were relaxed by a learned potential and then loosely by DFT, which in a few left the potential's cell as it was.", "The states at the Fermi level are averaged over about 0.1 eV.", "A label such as Mg1 counts that element's sites, in the structure's order.", "The formation energy is relative to hcp Mg, fcc Al and rhombohedral Sb.", "The relaxed crystal is itself among the listed phases, one from the Materials Project."], "values": {"formation_energy_eV_per_atom": -0.011, "energy_above_hull_meV_per_atom": 72, "cohesive_energy_eV_per_atom": 1.89, "band_gap_eV": 0.0, "states_at_fermi_level_per_eV_per_atom": 0.33, "unenhanced_sommerfeld_coefficient_mJ_per_K2_per_mol_of_atoms": 0.77, "density_g_per_cm3": 2.28, "volume_Å3_per_atom": 22.24, "magnetic_order": "none", "formation_energy_with_spin_orbit_eV_per_atom": -0.011, "band_gap_with_spin_orbit_eV": 0.0, "states_at_fermi_level_with_spin_orbit_per_eV_per_atom": 0.33, "dimensions_of_bonding": 3, "is_polar": true, "nearest_neighbours_Å": {"Mg–Al": 3.1, "Mg–Mg": 3.12, "Mg–Sb": 3.13}, "neighbours": {"Mg1, Mg2 and Mg5": "12 Mg at 3.13 to 3.20 Å [anticuboctahedron]", "Mg3": "11 Mg at 3.13 to 3.18 Å and 1 Sb at 3.16 Å [anticuboctahedron]", "Mg4": "1 Al at 3.10 Å and 11 Mg (4 at 3.13, 3 at 3.17 and 4 at 3.18 Å) [anticuboctahedron]", "Mg6": "8 Mg at 3.12 to 3.18 Å, 2 Al at 3.12 and 3.19 Å and 2 Sb at 3.13 and 3.19 Å [anticuboctahedron]", "Mg7": "1 Al at 3.11 Å, 10 Mg at 3.12 to 3.22 Å and 1 Sb at 3.14 Å [anticuboctahedron]", "Al": "10 Mg at 3.10 to 3.19 Å and 2 Sb at 3.17 Å [anticuboctahedron]", "Sb": "10 Mg at 3.13 to 3.19 Å and 2 Al at 3.17 Å [anticuboctahedron]"}, "lowest_mixture_of_other_formulas": [{"formula": "Mg", "share_of_atoms": 0.688}, {"formula": "Mg3Al2", "space_group": "P4_132", "share_of_atoms": 0.156, "formation_energy_eV_per_atom": -0.018, "structure_is_from": "OQMD"}, {"formula": "Mg3Sb2", "space_group": "Ia-3", "share_of_atoms": 0.156, "formation_energy_eV_per_atom": -0.517, "structure_is_from": "the Materials Project"}], "energy_above_that_mixture_meV_per_atom": 72}, "structure": {"cell": {"a": 10.279, "b": 6.345, "c": 10.91}, "sites": [["Mg", "2a", 0, 0, 0], ["Mg", "2a", 0, 0, 0.4997], ["Mg", "4c", 0.2478, 0, 0.6689], ["Mg", "4c", 0.2528, 0, 0.1671], ["Mg", "4d", 0, 0.2497, 0.2513], ["Mg", "4e", 0.5, 0.2502, 0.7504], ["Mg", "8f", 0.2543, 0.2463, 0.9181], ["Al", "2b", 0.5, 0, 0.0042], ["Sb", "2b", 0.5, 0, 0.5037]], "relaxed_in": "r²SCAN", "before_relaxation": {"source": "a calculated one from the Alexandria database", "space_group": "Amm2", "cell": {"a": 10.278, "b": 6.392, "c": 11.026}, "sites": [["Mg", "2a", 0, 0, 0], ["Mg", "2a", 0, 0, 0.4994], ["Mg", "4c", 0.2479, 0, 0.6686], ["Mg", "4c", 0.2545, 0, 0.1661], ["Mg", "4d", 0, 0.249, 0.2513], ["Mg", "4e", 0.5, 0.2499, 0.75], ["Mg", "8f", 0.2546, 0.2457, 0.9175], ["Al", "2b", 0.5, 0, 0.0037], ["Sb", "2b", 0.5, 0, 0.5035]]}}, "notes_on_the_results": {"notes": ["Another structure of this formula, one from the Materials Project in space group P-6m2, lies 14 meV per atom below the crystal. That structure has a formation energy of −0.026 eV per atom and 22.1 Å³ per atom, and is listed with 16 atoms in its primitive cell. On its own mesh of k-points, that structure's gap is zero in r²SCAN.", "The Mg₃Sb₂ in the mixture lies 21 meV per atom below its usual form, which is in space group P-3m1 (COD 1539534).", "No moments survive from a start with parallel spins."]}, "run_times": {"relaxation_and_ground_state": ["The learned potential PET-MAD, first guess at the structure, which DFT may not use (16 atoms): 11 s on 4 vCPUs (Intel Xeon).", "r²SCAN single point, 2 runs (16 atoms): 20 s (108 k-points, light settings) and 29 s (32 k-points, spin-polarised) on 4 vCPUs (AMD EPYC).", "r²SCAN single point (16 atoms, 108 k-points, spin-polarised, light settings): 17 s on 16 vCPUs (AMD EPYC).", "r²SCAN relaxation, 2 runs (16 atoms): 19 s (108 k-points, 6 steps) and 33 s (576 k-points, 4 steps) on 16 vCPUs (AMD EPYC).", "r²SCAN single point with band energies (16 atoms, 144 k-points, bands at 126 k-points): 26 s on 16 vCPUs (AMD EPYC).", "r²SCAN single point with density of states (16 atoms, 75 k-points, 600-point k-mesh for the density of states): 21 s on 16 vCPUs (AMD EPYC).", "r²SCAN+SOC single point with density of states (16 atoms, 75 k-points, 600-point k-mesh for the density of states): 49 s on 16 vCPUs (AMD EPYC).", "Together these used 48 vCPU-minutes."]}}